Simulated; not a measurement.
{"film": "amorphous In–Ga oxide (In:Ga = 1:1)", "defect": "one added H", "method": "Plane-wave PAW DFT in VASP 6.6.1, with the potentials In_d, Ga_d_GW, Zn, O and H, at 450 eV, in a periodic amorphous cell of about 72 metal atoms, made self-consistent at the one k-point (¼, ¼, ¼). Each run begins with a rough one in PBEsol, which in a charged cell gives a BRMIX warning, as it starts from neutral atoms. Every run is a single point at a structure that r²SCAN relaxed in our DFT code, in a cell that a learned potential had quenched. A defect's structure is a minimum from a search about one site. It needn't be the lowest there, nor its charge the stable one. The cell has one defect for about 100 O, and a uniform background cancels any charge. Its O are matched to the perfect film's by the least movement, which also names any vacant site, and a distance from the defect is from the nearest of that site and its H. r²SCAN and LAK are meta-GGAs, and HSE06 is a screened hybrid. A quadrupole coupling, as NMR sees it, is C_Q = eQV_zz/h, where V_zz is the largest principal value in size of the electric field gradient at the nucleus, with the atoms at rest and no spin. η is that tensor's asymmetry, from 0 to 1, and near 1 the sign of C_Q means little. Q is 2.85783 for ²H, −25.58 for ¹⁷O, 772 for ¹¹⁵In, 107 for ⁷¹Ga and 122 for ⁶⁷Zn, in mb (Pyykkö, Mol. Phys. 116, 1328, 2018), the last good to 8%. The cores are frozen, so their polarisation is left out. The atoms described are any H, any hydroxyl's O, the nearest metal to any H on metal and, where electrons are trapped, the nearby metal or pair of metals whose spheres gain most s electrons in r²SCAN. Beside an H, those must also match the metals that hold the electrons in our DFT code. If that leaves no O or no metal, the most changed one is added, which is that within 4 Å whose 1s level the defect moves most, up or down. In, Ga and Zn count as bonded to O within 2.65, 2.35 and 2.5 Å, and to H within 2.45, 2.2 and 2.25, and H to O within 1.3.", "film's_making": "The film is modelled by 8 cubic, periodic and stoichiometric cells of 180 atoms, with no surface and no hydrogen of their own. A learned potential cooled each from a melt, at 10 K/ps from 1,900 to 700 K, at no pressure. r²SCAN relaxed the cells to zero pressure, though a cube keeps a shear stress of about 1 GPa, and aged them: it put a vacancy (neutral, and +2) or a proton at each O, or a hydride beside each metal atom, relaxed, undid that and relaxed again, and kept any form that was over 0.04 eV lower with no O–O or metal–metal bond. A wider search can still find lower ones. A sputtered or ALD film isn't made so, and its structure may differ.", "known_errors": "Against PySCF's r²SCAN with all electrons in 11 small molecules, the gradients at In, Ga and Zn were on average 10 to 12% too small with the usual potentials, and 2 to 4% with semicore ones, which free the next s and p shells. With either they were about 4% too small at O, and 3% too large at H. In four cells of amorphous InGaZnO₄, semicore potentials raised In's by 10%, Ga's by 9% and Zn's by 4%. No value here is corrected for that. In five defects' cells with the usual potentials, a cutoff of 600 eV or four k-points moved an element's in r²SCAN by under 1% on average. No larger cell was tried, and no second code has repeated a film.", "lab_check": "Against seven measured couplings of Zn, Ga and O in crystalline oxides and hydroxides, r²SCAN's median miss was 20%, which misses our bar of 15%, LAK's 20% and HSE06's 18%. r²SCAN's were 20 to 26% too small at three Ga, 43% at the one Zn, and up to 17% too large at three O. With semicore potentials, which we tried afterwards, its median miss was 18%. We found none at In or H, or in a film.", "series": "Quadrupole couplings: added H atoms in amorphous In–Ga oxide (In:Ga = 1:1)", "cell": {"name": "cell 3, site 111", "atoms_with_no_defect": "In36 Ga36 O108", "side_Å": 13.2, "film's_density_g/cm³": 6.02}, "charge": "−1", "hydrogen_is": "H on metal", "atoms_within_4_Å_of_the_defect_or_described_below,_by_their_numbers_in_this_cell,_xyz_in_Å": "H 180: 0.00 0.00 0.00; Ga 66: -0.95 0.14 1.28; In 31: 1.58 0.01 -1.09; O 170: 0.44 -1.81 -1.46; O 111: -0.88 2.00 1.23; O 79: -2.34 -0.78 0.49; O 132: 1.36 2.03 -0.59; Ga 54: -0.45 2.59 -0.47; O 167: 2.25 -1.28 0.67; O 83: -0.14 -0.66 2.70; In 18: -1.69 -2.16 -1.08; Ga 42: 1.29 -2.72 -0.10; O 174: -1.65 1.98 -1.72; O 106: 0.62 0.68 -3.12; O 102: 0.64 -3.35 1.44; O 113: 3.13 -1.10 -1.92; O 171: -1.90 -1.60 -3.04; Ga 44: 2.49 3.06 0.51", "about_this_form": ["This form came from a search for H on metal, which usually isn't the lowest at this charge: in r²SCAN a hydroxyl beside a metal–metal bond is often lower."], "nuclei": [{"nucleus": "²H of atom 180", "is": "an H on metal", "neighbours_(and_how_many_O_each_metal_has)": "Ga at 1.60 Å (3 O), In at 1.92 Å (5 O); nearest O at 2.37 and 2.51 Å", "C_Q_MHz": {"r²SCAN": 0.101, "LAK": 0.105, "HSE06": 0.104}, "η": {"r²SCAN": 0.03, "LAK": 0.04, "HSE06": 0.02}}, {"nucleus": "¹⁷O of atom 132", "is": "the most changed O within 4 Å", "neighbours_(and_how_many_O_each_metal_has)": "Ga at 1.88 Å (4 O), Ga at 1.90 Å (4 O), In at 2.09 Å (5 O)", "from_the_defect_Å": 2.52, "in_the_perfect_film": "Ga at 1.89 Å (4 O), Ga at 1.90 Å (4 O), In at 2.03 Å (5 O)", "moved_from_there_Å": 0.15, "in_the_perfect_film_in_r²SCAN": {"C_Q_MHz": 6.33, "η": 0.38}, "C_Q_MHz": {"r²SCAN": 5.85, "LAK": 5.51, "HSE06": 6.04}, "η": {"r²SCAN": 0.2, "LAK": 0.18, "HSE06": 0.22}}, {"nucleus": "⁷¹Ga of atom 66", "is": "the nearest metal to an H on metal", "neighbours": "O at 1.82, 1.85 and 1.86 Å; H at 1.60 Å; nearest metal Ga at 3.05 Å", "from_the_defect_Å": 1.6, "in_the_perfect_film": "O at 1.81, 1.82, 1.84 and 1.97 Å; nearest metal Ga at 2.84 Å", "moved_from_there_Å": 0.58, "in_the_perfect_film_in_r²SCAN": {"C_Q_MHz": 29.9, "η": 0.19}, "C_Q_MHz": {"r²SCAN": 16.4, "LAK": 16.4, "HSE06": 17.1}, "η": {"r²SCAN": 0.2, "LAK": 0.21, "HSE06": 0.19}}], "other_atoms_within_4_Å": {"columns": "the atom (and its neighbours), its distance from the defect in Å, C_Q in MHz in the perfect film in r²SCAN, the same here in r²SCAN, LAK and HSE06, and η here in r²SCAN", "rows": ["In 31 (5 O and 1 H, was 5 O) 1.92 -311 -272 -269 -288 0.86", "O 170 (In2Ga) 2.37 3.75 3.40 3.24 3.50 0.29", "O 111 (InGa2) 2.51 5.72 5.42 4.98 5.65 0.39", "O 79 (InGa2) 2.51 5.16 4.86 4.48 5.09 0.24", "Ga 54 (4 O) 2.67 18.7 15.4 15.4 15.9 0.60", "O 167 (InGa2) 2.67 4.48 4.58 4.35 4.71 0.88", "O 83 (InGa2) 2.78 5.14 4.96 4.51 5.25 0.56", "In 18 (5 O) 2.95 -202 -175 -173 -184 0.75", "Ga 42 (4 O) 3.02 -21.7 -20.8 -20.9 -21.7 0.67", "O 174 (In2Ga) 3.10 4.84 4.94 4.60 5.14 0.83", "O 106 (In3Ga) 3.26 -2.43 -2.55 -2.45 -2.59 0.95", "O 102 (InGa2) 3.70 3.90 3.80 3.52 4.00 0.63", "O 113 (In2Ga) 3.83 5.63 5.38 5.05 5.59 0.22", "O 171 (In2Ga) 3.92 3.12 3.06 2.78 3.31 0.48", "Ga 44 (4 O) 3.98 -14.5 14.3 14.2 14.7 0.81"]}, "run_times": ["r²SCAN ground state, with core levels and field gradients, in VASP, 2 runs (180 to 181 atoms): 501 to 814 s each on 16 vCPUs (AMD EPYC, Intel Xeon).", "LAK ground state, with core levels and field gradients, in VASP (181 atoms): 1,038 s on 16 vCPUs (AMD EPYC).", "HSE06 ground state, with core levels and field gradients, in VASP (181 atoms): 3,915 s on 16 vCPUs (AMD EPYC)."]}